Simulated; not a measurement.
{"formula": "AuHf4N3", "space_group": "P6_3/mmc", "property": "orbital make-up of the electronic states", "method": {"name": "r²SCAN, with Löwdin's projections of the states", "program": "our DFT code", "known_error": "In our tests on 61 crystals, our DFT code and VASP agreed within 0.05 eV on a centre and 1 point on a share nine times in ten, but another choice of orbitals often changes a share by 10 to 60% of itself, and typically moves a centre by 0.1 eV, or by 0.3 for an early metal's d and 0.7 for a metal's p."}, "notes": ["Our DFT code projects the states on free atoms' orbitals, made orthogonal by Löwdin's method, and our own script averages over energy, so counts and shares are approximate.", "A shell's centre is the mean energy of the middle 80% of its filled states, over all its element's atoms, and its marks are the means around their 10% and 90% points. Its count includes its share of the bonds, so a formally empty shell has one too.", "What a shell has below the lowest energy that is counted, as in the 2s bands of N, O and F, is left out, so its count can be short.", "Energies are from the Fermi level, and states are counted down to −12 eV. A shell may have gaps between its marks, so its centre is a mean and needn't be a level. Weight in a distant band can pull a mark far out, and the centre too.", "Densities of states are of both spins, and are converged to about 5%, except beside narrow peaks and in dips. Those at the Fermi level are averaged over about 0.1 eV, so beside a steep edge they take in its tail.", "The rest of the states lies in shells that aren't named, such as most elements' outer s, or in no orbital, as between the atoms. Most metals' empty p shells aren't projected on, so their neighbours' counts and shares take in part of that weight.", "These states are calculated without spin–orbit coupling, which would split Au 5d and Hf 5d."], "structure": {"cell": {"a": 3.223, "c": 24.354}, "sites": [["Au", "2c", "1/3", "2/3", 0.25], ["Hf", "4e", 0, 0, 0.1584], ["Hf", "4f", "1/3", "2/3", 0.0549], ["N", "2a", 0, 0, 0], ["N", "4f", "1/3", "2/3", 0.6064]], "relaxed_in": "r²SCAN", "starting_structure": "a calculated one from the Open Quantum Materials Database"}, "values": {"filled_shells": {"Au 5d": {"electrons_per_atom": 9.5, "centre_eV": -5.01, "lower_mark_eV": -6.0, "upper_mark_eV": -3.5}, "Hf 5d": {"electrons_per_atom": 2.6, "centre_eV": -3.91, "lower_mark_eV": -7.2, "upper_mark_eV": -0.5}, "N 2p": {"electrons_per_atom": 4.1, "centre_eV": -5.87, "lower_mark_eV": -7.5, "upper_mark_eV": -4.1}}, "states_at_the_fermi_level_per_eV_per_atom": 0.29, "mean_states_per_eV_per_atom_in_ranges_from_the_fermi_level": {"−1.5 to 0 eV": 0.36, "−0.3 to 0 eV": 0.31, "0 to 0.3 eV": 0.29, "0 to 1.5 eV": 0.36}, "shares_at_the_fermi_level_percent": {"Hf 5d": 73, "N 2p": 11, "Au 5d": 4, "the rest": 12}, "states_at_the_fermi_level_per_eV_per_atom_of_its_element": {"Au 5d": 0.11, "Hf 5d": 0.43, "N 2p": 0.084}}, "ground_state": {"method": "r²SCAN", "program": "our DFT code", "energy_above_hull_meV_per_atom": 67, "magnetic_order": "none"}, "notes_on_the_results": {"notes": ["Within 1.5 eV of the Fermi level the density of states, per eV and atom and averaged over about 0.1 eV, is highest (0.46) at −1.35 eV. Within 1.5 eV of the Fermi level it is lowest (0.25) at −1.00 eV."]}, "run_times": {"this_property": ["Our DFT code, r²SCAN single point with density of states (16 atoms, 507 k-points, 1,587-point k-mesh for the density of states): 18 s on 16 vCPUs (AMD EPYC)."]}}